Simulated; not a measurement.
{"material": "amorphous Ge₂₃Se₄₈Te₂₉", "nominal_atomic_percent": {"Ge": 23.0, "Se": 48.0, "Te": 29.0}, "how_its_cells_were_made": "A learned potential (a NEP) cooled 6 melts of about 100 atoms (starting temperature 1200 K) at 0.7 K/ps, under 0.3 GPa, and another, PET-MAD, annealed them. VASP, in r²SCAN+rVV10 without spin, then relaxed each glass's atoms and volume at 0 K. The melts were cooled under a load, which was chosen to bring six trial glasses near their measured densities. So fast a quench leaves more disorder than a real glass has, and the composition may really crystallise or unmix.", "cell": "Number 6 of 6. One cell's values scatter about the glass's.", "atoms_in_the_cell": {"Ge": 23, "Se": 48, "Te": 29}, "structure": {"method": "A learned potential's quench, last relaxed in r²SCAN+rVV10 by our DFT code.", "cubic_cell_side_angstrom": 14.831, "positions_angstrom": {"Ge": [[5.78, 0.97, 3.05], [10.01, 3.68, 5.82], [4.43, 3.95, 1.0], [9.17, 1.95, 3.37], [9.83, 6.64, 11.1], [9.86, 12.97, 14.24], [8.66, 8.77, 8.33], [9.16, 12.22, 7.44], [12.51, 8.41, 13.14], [11.49, 4.12, 1.42], [6.34, 14.15, 8.57], [10.62, 9.66, 5.43], [0.47, 9.69, 7.29], [4.84, 6.54, 14.15], [10.42, 14.15, 10.39], [0.33, 12.97, 6.47], [10.33, 3.89, 9.75], [10.79, 6.94, 4.0], [14.39, 8.95, 10.71], [14.66, 13.01, 10.16], [9.76, 1.19, 13.01], [4.96, 7.75, 11.45], [5.43, 7.57, 8.4]], "Se": [[8.85, 8.76, 10.7], [7.91, 14.78, 3.35], [10.37, 12.01, 5.36], [9.08, 3.08, 7.9], [4.71, 4.26, 13.48], [11.44, 5.99, 9.52], [13.62, 11.37, 7.3], [7.57, 6.81, 7.65], [8.69, 0.82, 10.77], [3.23, 7.94, 13.08], [14.36, 7.16, 12.27], [12.58, 8.83, 0.65], [1.11, 14.31, 11.86], [13.94, 14.56, 5.15], [5.45, 9.45, 9.91], [9.27, 10.75, 13.63], [12.07, 2.53, 10.71], [4.88, 13.13, 7.0], [14.29, 7.94, 8.54], [6.35, 2.62, 1.44], [10.29, 6.15, 1.85], [3.98, 8.05, 6.51], [12.53, 10.18, 11.56], [11.46, 13.93, 12.64], [10.92, 8.96, 7.68], [2.49, 10.18, 8.42], [5.19, 1.91, 5.19], [8.13, 14.49, 14.25], [14.15, 2.74, 7.18], [11.0, 1.71, 4.86], [10.97, 12.73, 1.55], [11.44, 5.56, 5.82], [0.38, 6.18, 5.08], [8.14, 3.86, 4.36], [10.52, 7.11, 13.33], [7.43, 10.58, 7.38], [8.4, 14.44, 7.37], [12.45, 8.66, 4.25], [6.74, 7.44, 13.04], [9.87, 2.37, 1.12], [4.46, 5.99, 9.91], [5.52, 1.55, 9.05], [4.64, 6.26, 1.65], [8.63, 4.59, 11.28], [6.32, 12.8, 10.47], [8.9, 8.37, 4.4], [1.17, 14.1, 8.37], [10.34, 11.93, 9.5]], "Te": [[1.95, 2.9, 10.21], [4.1, 12.38, 13.38], [0.2, 4.49, 8.7], [4.91, 1.31, 11.49], [12.43, 0.06, 1.6], [1.72, 10.11, 1.08], [2.2, 11.96, 4.95], [5.32, 8.39, 4.42], [14.76, 13.98, 2.75], [1.16, 9.4, 4.8], [4.07, 14.03, 2.2], [2.17, 2.88, 1.61], [13.92, 10.93, 1.27], [1.1, 2.44, 5.22], [6.29, 10.09, 1.37], [3.48, 0.32, 6.18], [3.71, 13.61, 10.94], [1.31, 12.15, 13.84], [14.01, 2.06, 13.71], [1.59, 10.67, 10.76], [9.07, 9.78, 1.15], [12.37, 0.55, 9.18], [12.44, 4.37, 13.81], [5.92, 11.11, 3.88], [1.45, 3.4, 12.86], [14.77, 5.77, 2.61], [13.35, 3.44, 3.09], [2.49, 4.77, 5.5], [3.06, 0.74, 0.1]]}}, "density": {"method": "The volume that VASP's r²SCAN+rVV10 gave after the learned potential's quench.", "known_error": "It was about 4% under the measured density in 32 chalcogenide glasses and films.", "g_per_cm3": 4.66}, "thermal_conductivity": {"method": "Calculated by the harmonic theory of Allen and Feldman, in r²SCAN+rVV10 without spin, by our plane-wave PAW DFT code. That relaxed the cell's atoms again at its volume, to 0.003 eV/Å, and found its force constants by perturbation theory, at 300 eV and Γ. They were interpolated to 4×4×4 wavevectors, with the long-ranged forces of the Born charges. A mode's diffusivity sums its couplings to the others by the heat flux, and we gave that sum's delta function a Gaussian's standard deviation of 0.34 meV, which is four spacings of the lower half of the modes. The modes have Bose–Einstein statistics, and the structure is frozen at every temperature. Anharmonicity, the long free paths of sound waves, any electrons' heat and a film's interfaces are left out.", "known_error": "It usually reads low, and it failed its check on changes. For about 35 chalcogenide glasses and films at room temperature, it gave a median of about 0.75 of the measured value, and 0.6 to 1.15 for eight in ten. Most bulk selenides read about 0.7, as did Ge₂Sb₂Te₅, the best-measured film, while one laboratory's films and two Te-rich glasses mostly read high. It followed the changes among bulk Ge–Ga–Se glasses, but among like tellurides it did worse than assuming none. Other temperatures are unchecked, and many such glasses soften or crystallise below 600 K.", "cautions": ["Some of these results are doubtful; see the notes after them."], "at_300_k_w_per_m_k": 0.119, "along_x_y_and_z_at_300_k_w_per_m_k": [0.097, 0.116, 0.143], "by_temperature_w_per_m_k": {"100 K": 0.109, "150 K": 0.115, "200 K": 0.117, "250 K": 0.118, "300 K": 0.119, "400 K": 0.12, "500 K": 0.12, "600 K": 0.12}, "notes_on_the_results": {"cautions": ["In this cell, some interpolated modes away from Γ are imaginary, and are left out."]}}, "dielectric_response": {"method": "Perturbation theory in r²SCAN+rVV10 by our DFT code, on one shifted k-point, with the ions' part from the harmonic modes at Γ. One soft mode can dominate that part in a cell.", "known_error": "These weren't checked against measurements, and defect levels in a quenched cell's gap can inflate them. In 99 chalcogenide cells the electronic constant was a median 6% above that of a method in VASP, and the static one 9%. In this cell, the program warned that the k-points may be too few for this response.", "electronic_dielectric_constant": 8.37, "static_dielectric_constant": 11.7, "mean_born_charges_e": {"Ge": 2.4, "Se": -1.32, "Te": 0.28}}, "run_times": ["r²SCAN+rVV10 relaxation, perturbation theory with a field and Allen–Feldman sums in our DFT code (100 atoms): 2,852 s on 16 vCPUs (AMD EPYC)."]}